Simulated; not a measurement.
{"formula": "YZrSb", "space_group": "I4/mmm", "property": "a calculation that gave no result", "of": {"calculation": "magnetocrystalline anisotropy", "settings": {"functional": "r2SCAN", "self-consistent": false}}, "method": {"name": "magnetocrystalline anisotropy, for the crystal as relaxed in r²SCAN+rVV10", "program": "dft"}, "notes": ["The remaining notes are on the crystal's structure and ground state.", "A real form can lie above another if it is made at high pressure or temperature. DFT can also misrank two forms, as r²SCAN puts rutile above anatase, and hcp Co above bcc."], "caution": "The crystal's structure or ground state is in some doubt; see the notes after the results.", "structure": {"cell": {"a": 4.261, "c": 16.619}, "sites": [["Y", "4e", 0, 0, 0.177], ["Zr", "4c", 0, 0.5, 0], ["Sb", "4e", 0, 0, 0.3676]], "relaxed_in": "r²SCAN+rVV10", "starting_structure": "a calculated one from the Materials Project"}, "ground_state": {"method": "r²SCAN+rVV10", "program": "dft", "energy_above_hull_meV_per_atom": 14, "magnetic_order": "ferromagnetic", "kind_of_order_is_decided_in_this_method": false}, "notes_on_the_results": {"notes": ["The anisotropy is not settled, since the spins' response to spin–orbit coupling could not be solved.", "The remaining notes are on the crystal's structure and ground state.", "The crystal lies 14 meV per atom above another structure of this formula, one from OQMD in space group P4/nmm.", "The magnetic order is undecided, since the lowest states are too close to rank with confidence. DFT often gives a metal weak moments that the real one lacks, so this one's may not be real."]}, "run_times": {"this_calculation": ["r²SCAN single point with force-theorem magnetic anisotropy, stopped by an error (6 atoms, 243 k-points, spin-polarised): 11 s on 16 vCPUs (AMD EPYC)."]}}